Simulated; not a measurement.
{"formula": "MgPt2", "space_group": "Cmcm", "property": "relaxed structure and formation energy", "method": {"name": "r²SCAN", "program": "our DFT code", "known_error": "On alloys and other crystals with few anions or none in our tests, it missed measured formation enthalpies by 0.05 eV per atom and volumes by 1.5% on average. Its competing phases and elements may have used any of our builds. Put on one zero, their energies agreed within 0.13 meV per atom in nine of ten, but about one magnetic run in fifty ended in another state."}, "notes": ["A learned potential took the relaxation's first steps, and DFT finished it. No distortion of lower symmetry was looked for, except any that an order of spins or orbitals brings, so the crystal may be unstable against one.", "The values with spin–orbit coupling rest on a further run, with no atom moved. All the others leave it out. In our tests on six compounds, our DFT code and VASP differed by 0.01 eV per atom on average in the coupling's effect on the formation energy.", "The hull is built from a list of measured and predicted phases of these elements, in the same method. Most of those were relaxed by a learned potential and then loosely by DFT, which in a few left the potential's cell as it was.", "In our tests the cohesive energies of 22 transition metals missed by 0.4 eV per atom on average, and a compound carries its elements' errors in proportion.", "The states at the Fermi level are averaged over about 0.1 eV.", "A label such as Pt1 counts that element's sites, in the structure's order.", "The formation energy is relative to hcp Mg and fcc Pt."], "structure": {"cell": {"a": 3.903, "b": 12.015, "c": 3.951}, "sites": [["Mg", "4c", 0, 0.0893, 0.25], ["Pt", "4c", 0, 0.4185, 0.25], ["Pt", "4c", 0, 0.7437, 0.25]], "relaxed_in": "r²SCAN", "before_relaxation": {"source": "a calculated one from the Alexandria database", "space_group": "Cmcm", "cell": {"a": 3.932, "b": 12.075, "c": 3.998}, "sites": [["Mg", "4c", 0, 0.0893, 0.25], ["Pt", "4c", 0, 0.4185, 0.25], ["Pt", "4c", 0, 0.7441, 0.25]]}}, "values": {"formation_energy_eV_per_atom": -0.669, "energy_above_hull_meV_per_atom": 52, "cohesive_energy_eV_per_atom": 5.03, "band_gap_eV": 0.0, "states_at_fermi_level_per_eV_per_atom": 0.44, "unenhanced_sommerfeld_coefficient_mJ_per_K2_per_mol_of_atoms": 1.05, "density_g_per_cm3": 14.86, "volume_Å3_per_atom": 15.44, "magnetic_order": "none", "formation_energy_with_spin_orbit_eV_per_atom": -0.638, "band_gap_with_spin_orbit_eV": 0.0, "states_at_fermi_level_with_spin_orbit_per_eV_per_atom": 0.46, "dimensions_of_bonding": 3, "is_polar": false, "nearest_neighbours_Å": {"Mg–Pt": 2.69, "Pt–Pt": 2.78}, "neighbours": {"Mg": "10 Pt at 2.69 to 2.83 Å and 2 Mg at 2.92 Å [cuboctahedron]", "Pt1": "6 Pt (4 at 2.78 and 2 at 2.87 Å) and 6 Mg (4 at 2.78 and 2 at 2.83 Å) [cuboctahedron]", "Pt2": "4 Mg (2 at 2.69 and 2 at 2.82 Å) and 8 Pt (6 at 2.78 and 2 at 2.87 Å) [cuboctahedron]"}, "lowest_mixture_of_other_formulas": [{"formula": "MgPt3", "space_group": "Pm-3m", "share_of_atoms": 0.667, "formation_energy_eV_per_atom": -0.625, "structure_is_from": "the Materials Project"}, {"formula": "MgPt", "space_group": "P4/mmm", "share_of_atoms": 0.333, "formation_energy_eV_per_atom": -0.912, "structure_is_by_analogy": true}], "energy_above_that_mixture_meV_per_atom": 52}, "notes_on_the_results": {"notes": ["Another structure of this formula, one from Alexandria in space group I4_1/amd, lies 52 meV per atom below the crystal. That structure has a formation energy of −0.720 eV per atom and 15.4 Å³ per atom, and is listed with 12 atoms in its primitive cell. On its own mesh of k-points, that structure's gap is zero in r²SCAN.", "No lower state came from starting with parallel spins."]}, "run_times": {"relaxation_and_ground_state": ["The learned potential PET-MAD, first guess at the structure, which DFT may not use (6 atoms): 16 s on 4 vCPUs (AMD EPYC).", "Our DFT code, r²SCAN single point, 5 runs (6 atoms): from 8 s (120 k-points, spin-polarised) to 40 s (972 k-points) on 4 vCPUs (Intel Xeon), summing to 1.8 min.", "Our DFT code, r²SCAN relaxation (6 atoms, 400 k-points, 5 steps): 20 s on 4 vCPUs (Intel Xeon).", "Our DFT code, r²SCAN relaxation (6 atoms, 972 k-points, 4 steps): 13 s on 16 vCPUs (Intel Xeon).", "Our DFT code, r²SCAN single point with band energies (6 atoms, 480 k-points, bands at 375 k-points): 8 s on 16 vCPUs (Intel Xeon).", "Our DFT code, r²SCAN single point with density of states (6 atoms, 288 k-points, 2,304-point k-mesh for the density of states): 20 s on 4 vCPUs (Intel Xeon).", "Our DFT code, r²SCAN+SOC single point with density of states (6 atoms, 288 k-points, 2,304-point k-mesh for the density of states): 20 s on 16 vCPUs (Intel Xeon).", "Together these used 22 vCPU-minutes."]}}